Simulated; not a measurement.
{"formula": "Na3Si3N5", "space_group": "P-1", "property": "band gap", "method": {"name": "HSE06, without phonons or spin–orbit coupling, but for the values that name the coupling", "program": "dft", "known_error": "In our tests on crystals other than halides to which it gave 4 to 6 eV, HSE06 missed 14 measured band gaps by 0.4 eV on average, nearly always too narrow, and 28 edges of absorption by as much, either way."}, "notes": ["HSE06's band edges were sought on its k-mesh, at points where the ground state's bands lie at or near their edges, and where its own levels pointed to a narrower gap. So a place that symmetry doesn't fix is usually taken from those bands, and is only rough.", "Coordinates of k are in the reciprocal axes of the conventional cell."], "values": {"band_gap_eV": 4.3, "gap_type": "indirect", "valence_top_at": "near k = (−0.18, 0.38, 0.2)", "conduction_bottom_at": "Γ", "least_direct_gap_eV": 4.62, "least_direct_gap_at": "Γ", "band_gap_with_spin_orbit_eV": 4.3}, "structure": {"cell": {"a": 5.314, "b": 6.717, "c": 7.907, "alpha": 108.32, "beta": 97.86, "gamma": 97.75}, "sites": [["Na", "2i", 0.1482, 0.3345, 0.3953], ["Na", "2i", 0.1551, 0.1182, 0.7185], ["Na", "2i", 0.3346, 0.9299, 0.1194], ["Si", "2i", 0.1927, 0.4559, 0.084], ["Si", "2i", 0.3994, 0.6121, 0.7879], ["Si", "2i", 0.4187, 0.8185, 0.4784], ["N", "2i", 0.1377, 0.5509, 0.8976], ["N", "2i", 0.2771, 0.0156, 0.4251], ["N", "2i", 0.2947, 0.7038, 0.6225], ["N", "2i", 0.3334, 0.2374, 0.0445], ["N", "2i", 0.4309, 0.6104, 0.2747]], "relaxed_in": "r²SCAN", "starting_structure": "a calculated one from the Materials Project"}, "ground_state": {"method": "r²SCAN", "program": "dft", "energy_above_hull_meV_per_atom": 55, "band_gap_eV": 3.47, "magnetic_order": "none"}, "notes_on_the_results": {"notes": ["Spin–orbit coupling doesn't change the gap in r²SCAN on this structure, and so is taken not to change HSE06's."]}, "run_times": {"this_property": ["HSE06 single point with band energies (22 atoms, 24 k-points, bands at 5 k-points): 28 s on 16 vCPUs (Intel Xeon).", "r²SCAN+SOC single point with band energies (22 atoms, 45 k-points, with a search for the band edges over many further k-points): 23 s on 16 vCPUs (Intel Xeon).", "Together these used 14 vCPU-minutes.", "Of these, the runs added for a study of the band edges with spin–orbit coupling (methods run: r²SCAN+SOC) used 6.1 vCPU-minutes.", "A calculation may also rest on runs that weren't added for it."]}}